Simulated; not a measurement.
{"formula": "Sc3Ni2IrAl3", "space_group": "P-62m", "property": "Bader charges", "method": {"name": "r²SCAN, with Bader's analysis of the density", "program": "our DFT code", "known_error": "In our tests on over 100 crystals, our DFT code's and VASP's mean charges of an element differed by 0.01 e in the median, and by about 0.3 e at most, in perchlorates, where our DFT code's match a calculation with all the electrons."}, "notes": ["A Bader charge is not an oxidation state: in a salt it's usually smaller, and in an alloy it also counts how the atoms share the space.", "Our own script averages the atoms' charges, and gives any maximum of the density on a bond between two like atoms of a non-metal or metalloid to those atoms.", "Electrons between the atoms, as in an electride, count as an atom's unless the density has a maximum there.", "The values leave out spin–orbit coupling."], "values": {"mean_charges_e": {"Sc": 1.55, "Ni": -2.26, "Ir": -4.1, "Al": 1.32}, "mean_basin_volumes_Å3": {"Sc": 11.2, "Ni": 25.1, "Ir": 34.6, "Al": 9.8}}, "structure": {"cell": {"a": 6.643, "c": 3.872}, "sites": [["Sc", "3f", 0.4162, 0, 0], ["Ni", "2d", "1/3", "2/3", 0.5], ["Ir", "1a", 0, 0, 0], ["Al", "3g", 0.7497, 0, 0.5]], "relaxed_in": "r²SCAN", "starting_structure": "a calculated one from the Open Quantum Materials Database"}, "ground_state": {"method": "r²SCAN", "program": "our DFT code", "energy_above_hull_meV_per_atom": 77, "magnetic_order": "none"}, "run_times": {"this_property": ["Our DFT code, r²SCAN single point with Bader charges (9 atoms, 832 k-points): 32 s on 4 vCPUs (AMD EPYC)."]}}